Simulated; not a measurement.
{"formula": "Tl3BSe3", "space_group": "P2_1/m", "property": "refractive index and optical absorption", "method": {"name": "r²SCAN+rVV10 by independent particles, moved to HSE06's gap, without excitons, local fields, phonons or spin–orbit coupling", "program": "dft", "known_error": "In our tests on 54 crystals with direct gaps over 1.2 eV, it missed the refractive index measured below the gap by 3% on average, while Abbe numbers were about a quarter too high, and absorption near the edge was often only half the measured."}, "notes": ["Local fields, which are strong in a molecule or a molecular ion, would lower the index most along its bonds, and can halve the birefringence. If p, d or f levels of Tl form a band edge, spin–orbit coupling mixes them, which can brighten a weak or forbidden transition, though not one that parity forbids, and can shrink the spread between polarisations.", "The onsets share the error of HSE06's gap. In our tests on 150 semiconductors to which it gave 1 to 4 eV, HSE06 missed the measured gap by 0.3 eV on average, and was up to about 1 eV too narrow in ionic ones.", "Coordinates of k are in the reciprocal axes of the conventional cell.", "The remaining notes are on the crystal's structure and ground state.", "Without spin–orbit coupling, a narrow gap in r²SCAN+rVV10 of a compound of Sb, Te, Hg or Tl can be too wide as well as too narrow.", "With spin–orbit coupling a gap in r²SCAN+rVV10 is usually too narrow, so it needn't be nearer the real one than the gap without."], "caution": "Some of these results are doubtful; see the notes after them.", "structure": {"cell": {"a": 5.546, "b": 10.098, "c": 6.832, "beta": 97.01}, "sites": [["Tl", "2e", 0.1921, 0.25, 0.0201], ["Tl", "4f", 0.2679, 0.5571, 0.6672], ["B", "2e", 0.6071, 0.25, 0.7389], ["Se", "2e", 0.3106, 0.25, 0.5519], ["Se", "4f", 0.2456, 0.5822, 0.1669]], "relaxed_in": "r²SCAN+rVV10", "starting_structure": "a measured one from the Crystallography Open Database"}, "values": {"refractive_index_at_long_wavelengths": 3.01, "electronic_permittivity": 9.05, "refractive_index_at_589_nm": 3.7, "refractive_index_at_589_nm_by_polarisation": {"at 29° from c": 3.28, "along b": 3.84, "at 36° from a": 3.94}, "birefringence_at_long_wavelengths": 0.344, "birefringence_at_589_nm": 0.657, "abbe_number": null, "onset_of_direct_absorption_at_1_per_μm_eV": 1.86, "onset_above_band_gap_eV": 0.63, "onset_of_direct_absorption_at_10_per_μm_eV": 2.33, "direct_absorption_at_589_nm_per_μm": 2.8, "efficiency_of_an_ideal_solar_cell_0.5_μm_thick_by_direct_absorption_percent": 17.5}, "ground_state": {"method": "r²SCAN+rVV10", "program": "dft", "energy_above_hull_meV_per_atom": 0, "magnetic_order": "none"}, "notes_on_the_results": {"notes": ["Every transition is moved up by 0.22 eV, which makes the least direct gap 1.53 eV, as in HSE06. The band gap in HSE06 is 1.23 eV, and without phonons nothing is absorbed between the two.", "The transition across r²SCAN+rVV10's least direct gap, at the zone-boundary point k = (0, 0, 0.5), is forbidden or nearly so: its Kane energy 2|p|²/m is under 0.01 eV. The first transition at that point whose mean Kane energy is 1 eV or more lies 0.62 eV higher.", "Direct absorption that is under 1 per μm, but can still matter in a thick piece, begins at the least direct gap of 1.53 eV.", "Some polarisation reaches 1 per μm at 1.60 eV, and at 2.00 eV all of them do, a spread of 0.39 eV. The first polarisation lies along b and the last at 3° from a, 90° apart.", "Up to 9 eV, the mean ε₂, smoothed by 0.1 eV, has a peak of 14 at 3.4 eV.", "Light of 589 nm lies above the direct gap, so the index there is the real part of a complex one, which we haven't tested and which can change fast with the wavelength. The mean index rises by 0.3891 from 656 to 486 nm, for an Abbe number of 7.0, which doesn't count, since the crystal absorbs at or near those wavelengths.", "Sunlight (AM1.5G) offers 38.3 mA/cm² above the band gap of 1.23 eV, of which a film 500 nm thick on a mirror, with no reflection at its front, absorbs 20.6 by direct transitions. With only the radiative loss of a perfect absorber with that gap, a film's efficiency would be 17.5%. With so indirect a gap a real film also absorbs with a phonon's help, as silicon does, and could be far more efficient.", "Spin–orbit coupling, which is left out, narrows the least direct gap by 0.35 eV, and may move the onsets by as much. The absorption at 589 nm could then be much stronger. A solar cell's efficiency could be far from this one."]}, "run_times": {"this_property": ["HSE06 single point with band energies (14 atoms, 40 k-points, bands at 8 k-points): 44 s on 16 vCPUs (AMD EPYC).", "r²SCAN+rVV10 single point with independent-particle optics, 2 runs (14 atoms, 40 k-points): 44 s (1 k-point for the optics, 22 empty bands) and 18 min (69 empty bands, k·p interpolation between the k-points) on 4 vCPUs (AMD EPYC).", "Together these used 86 vCPU-minutes."]}}